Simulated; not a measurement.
{"formula": "Cu2CdSiSe4", "space_group": "Pmn2_1", "property": "point defect", "of": {"defect": "Al on Si's site"}, "method": {"name": "HSE06 supercell at one k-point, with the atoms held where r²SCAN left them after a search in PBEsol, and corrected for its size", "program": "VASP 6.6.1, with our DFT code for the band gap and the permittivities, and pydefect 0.10.1 for the correction", "known_error": "Only two deep acceptors' levels were checked, which were 0.06 and 0.13 eV deeper than measured."}, "notes": ["Charges from +1 to −1 were calculated, in a supercell of 48 atoms whose images lie 9.5 Å apart. There, at one mean-value k-point, away from Γ, VASP relaxed six defect structures with PBEsol, and then, with r²SCAN, the best at each charge that the defect held. A relaxation stops, often at its first step in the second functional, once it is predicted to gain under 4 meV more in the first or 8 meV in the second, and that gain is counted. One that runs out of steps may have up to 50 meV left. The size correction (after Kumagai and Oba) uses a static permittivity of 10.0 to 11.0 by axis.", "Only the nearest neighbours are listed, so longer bonds may be left out.", "The remaining notes are on the crystal's structure and ground state.", "r²SCAN puts Cu's and Ag's filled d levels too high, so such a compound's gap is typically 0.6 to 1.1 eV too narrow, and can close."], "caution": "Some of these results are doubtful; see the notes after them.", "values": {"host_band_gap_eV": 1.57, "stable_charges": [0, -1], "transition_levels": [{"charges": "0/-1", "above_valence_band_eV": null, "below_conduction_band_eV": null}]}, "structure": {"cell": {"a": 8.016, "b": 6.809, "c": 6.569}, "sites": [["Cu", "4b", 0.2521, 0.1755, 0], ["Cd", "2a", 0, 0.6514, 0.0052], ["Si", "2a", 0, 0.3218, 0.5073], ["Se", "2a", 0, 0.2924, 0.1576], ["Se", "2a", 0, 0.6474, 0.6003], ["Se", "4b", 0.2277, 0.1572, 0.635]], "relaxed_in": "r²SCAN", "starting_structure": "a calculated one from the Materials Project"}, "ground_state": {"method": "r²SCAN", "program": "our DFT code", "energy_above_hull_meV_per_atom": 0, "magnetic_order": "none"}, "notes_on_the_results": {"notes": ["VASP then ran HSE06 on two of the defect's structures and on the perfect cell, with the atoms held. Those are the states that were stable in r²SCAN or might become so, and the hybrid hasn't tested any other charge. The valence-band top is the perfect cell's highest level, moved by r²SCAN's step from its k-point to the true top, and the gap of 1.6 eV is HSE06's by our DFT code.", "A carrier is widely spread in the hybrid. In so small a cell its exchange with itself and the size correction then make its level too deep, so that isn't settled. In our tests such acceptors came out 0.15 to 0.35 eV deeper than measured.", "As the Fermi level rises through the gap, the defect's charge goes from 0 to −1. (0/−1) isn't settled, and came out 0.16 eV above the valence-band top and 1.41 eV below the conduction-band bottom. No positive state was found to be stable in the gap.", "Counting from the valence-band top, the study from r²SCAN's energies, in the same gap, has (0/−1) shallow, about 0.068 eV from the valence-band top by a hydrogen-like model.", "At a charge of −1, it has 4 Se at 2.37 Å, where Si had 4 Se at 2.30 Å. At a charge of 0, with one unpaired electron, it has 4 Se at 2.38 Å, where Si had 4 Se at 2.30 Å.", "At a charge of 0 a carrier has a wide orbital, which in so small a cell gains up to 0.12 eV too much by exchange with itself, so it may be bound that much less."]}, "run_times": {"this_property": ["Our DFT code, r²SCAN single point (16 atoms, 36 k-points): 22 s on 4 vCPUs (AMD EPYC).", "Our DFT code, HSE06 single point with band energies (16 atoms, 54 k-points, bands at 1 k-point): 3.5 min on 16 vCPUs (AMD EPYC).", "Our DFT code, r²SCAN single point with band energies (16 atoms, 54 k-points, bands at 4 k-points): 33 s on 4 vCPUs (AMD EPYC).", "Our DFT code, r²SCAN DFPT Γ-point phonons, permittivity and Born charges with their ground state (16 atoms, 120 k-points, further k-points of its own for the field's response): 5.0 min on 16 vCPUs (AMD EPYC).", "pydefect, finite-size charge corrections, 6 runs: 2 s each on 4 vCPUs, summing to 12 s.", "Its runs, timed or not, include those on the perfect crystal, and the semilocal search for the defect's structures."]}}